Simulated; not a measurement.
{"formula": "Cu2CdGeTe4", "space_group": "I-42m", "property": "point defect", "of": {"defect": "In on Cd's site"}, "method": {"name": "r²SCAN+rVV10 supercell at one k-point, searched from several starting structures in PBEsol, corrected for its size, and set against HSE06's band edges", "program": "VASP 6.6.1, with our DFT code for the band edges and the permittivity, and pydefect 0.10.1 for the correction", "known_error": "Twenty donors' levels were 0.15 eV from measured ones on average, but the seven deeper than 0.1 eV were 0.4 off and the worst 1.4; formation energies were 0.5 eV off for Schottky and Frenkel pairs, nearly all in halides, and a like calculation of neutral oxygen vacancies was 0.8 eV off."}, "notes": ["Charges from +1 to −1 were calculated, in a supercell of 48 atoms whose images lie 11.4 Å apart. There, at one mean-value k-point, away from Γ, VASP relaxed seven defect structures with PBEsol, and then, with r²SCAN+rVV10, the best at each charge that the defect held. A relaxation stops, often at its first step in the second functional, once it is predicted to gain under 4 meV more in the first or 8 meV in the second, and that gain is counted. One that runs out of steps may have up to 50 meV left. The size correction (after Kumagai and Oba) uses a static permittivity of 13.0 to 13.9 by axis, from our DFT code's perturbation theory with r²SCAN. That functional gives this crystal a direct gap of only 0.22 eV, so the permittivity is a rough one, from a coarse k-mesh that avoids the points of high symmetry.", "Only the nearest neighbours are listed, so longer bonds may be left out.", "The remaining notes are on the crystal's structure and ground state.", "r²SCAN+rVV10 puts Cu's and Ag's filled d levels too high, so such a compound's gap is typically 0.6 to 1.1 eV too narrow, and can close.", "With spin–orbit coupling a gap in r²SCAN+rVV10 is usually too narrow, so it needn't be nearer the real one than the gap without."], "caution": "Some of these results are doubtful; see the notes after them.", "values": {"host_band_gap_eV": 0.68, "stable_charges": [1, 0], "transition_levels": [{"charges": "+1/0", "above_valence_band_eV": 0.67, "below_conduction_band_eV": 0.02, "kind": "shallow donor"}], "formation_energy_with_fermi_level_at_valence_band_top_eV": {"+1": -0.05, "0": 0.61}, "formation_energy_with_fermi_level_in_mid_gap_eV": 0.29, "growth_for_these_energies": {"favours_the_defect": "most", "chemical_potentials_from_elements_at_0_K_eV": {"In": -0.93, "Cd": -0.9}, "in_equilibrium_with": ["the phases into which the crystal would decompose, in its place", "elemental Ge", "solid Cu₃GeTe₄ (structure by analogy)", "solid CdIn₂Te₄ from the Materials Project"]}}, "structure": {"cell": {"a": 6.151, "c": 11.914}, "sites": [["Cu", "4d", 0, 0.5, 0.25], ["Cd", "2a", 0, 0, 0], ["Ge", "2b", 0, 0, 0.5], ["Te", "8i", 0.2359, 0.2359, 0.3623]], "relaxed_in": "r²SCAN+rVV10", "starting_structure": "a calculated one from the Materials Project"}, "ground_state": {"method": "r²SCAN+rVV10", "program": "our DFT code", "energy_above_hull_meV_per_atom": 13, "magnetic_order": "none"}, "notes_on_the_results": {"notes": ["Aligned by the mean electrostatic potential, HSE06's valence-band top lies 0.39 eV below r²SCAN+rVV10's, and its conduction-band bottom 0.13 eV above r²SCAN+rVV10's, whose gap is 0.16 eV with the supercell's settings. Spin–orbit coupling is left out, and may narrow that gap by up to a few tenths of an eV. Unless it is said below, a deep level stays put while those edges move, so its depth changes by that edge's shift.", "The level (+1/0) is shallow: no deeper state of its electron was found by a search that began in PBEsol, and a hydrogen-like model with a calculated band mass of 0.21 free-electron masses binds it by roughly 0.016 eV.", "At a charge of +1, it has 4 Te at 2.82 Å, where Cd had 4 Te at 2.82 Å.", "These energies put the crystal 13 meV per atom above its competing phases of other formulas, which is within the functional's error, so it is taken as level with them, which narrows the chemical potentials' range or fixes them.", "At a charge of −1 the extra electrons spread widely from each of the search's usual starting structures that settled in PBEsol, whose conduction band lies too low. So three distorted starting structures were relaxed again at a k-point where that band lies 0.17 eV higher. None gave a settled structure with those electrons localised in the gap. A DX centre isn't ruled out.", "With the Fermi level less than 0.05 eV above the valence-band top its energy is below zero, so it would form until it had pushed the Fermi level back."]}, "run_times": {"this_property": ["Our DFT code, r²SCAN single point, 2 runs (8 atoms): 18 s (75 k-points) and 19 s (200 k-points) on 4 vCPUs (Intel Xeon).", "Our DFT code, r²SCAN single point with band energies, 5 runs (8 atoms): from 10 s (5×5×5 k-mesh, bands at 7 k-points) to 24 s (75 k-points, bands at 4 k-points) on 4 vCPUs, summing to 88 s.", "Our DFT code, HSE06 single point with band energies, 2 runs (8 atoms, 75 k-points): 49 s (bands at 3 k-points) and 61 s (bands at 1 k-point) on 16 vCPUs.", "Our DFT code, HSE06 single point (8 atoms, 75 k-points): 29 s on 16 vCPUs (AMD EPYC).", "Our DFT code, r²SCAN DFPT permittivity and Born charges with their ground state (8 atoms, 32 k-points): 5.6 min on 4 vCPUs (AMD EPYC 9R45).", "Our DFT code, r²SCAN DFPT Γ-point phonons with their ground state (8 atoms, 32 k-points): 66 min on 4 vCPUs (AMD EPYC 7R43).", "pydefect, finite-size charge corrections, 6 runs: 2 to 3 s each on 4 vCPUs, summing to 16 s.", "Its runs, timed or not, include those on the perfect crystal, and any on an element, but not those behind its hull of competing phases."]}}